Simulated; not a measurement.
{"formula": "ZnSnSb2", "space_group": "I-42d", "property": "point defect", "of": {"defect": "interstitial Sb"}, "method": {"name": "r²SCAN+rVV10 supercell at one k-point, searched from several starting structures in PBEsol, corrected for its size, and set against HSE06's band edges", "program": "VASP 6.6.1, with our DFT code for the band edges and the permittivity, and pydefect 0.10.1 for the correction", "known_error": "This sort of defect wasn't checked systematically, but donors' levels deeper than 0.1 eV were 0.4 eV from measured ones on average, and anion vacancies' 0.6 eV; formation energies were 0.5 eV off for Schottky and Frenkel pairs, nearly all in halides, and a like calculation of neutral oxygen vacancies was 0.8 eV off."}, "notes": ["The remaining notes are on the crystal's structure and ground state.", "With spin–orbit coupling a gap in r²SCAN+rVV10 is usually too narrow, so it needn't be nearer the real one than the gap without."], "caution": "Some of these results are doubtful; see the notes after them.", "structure": {"cell": {"a": 6.277, "c": 12.607}, "sites": [["Zn", "4a", 0, 0, 0], ["Sn", "4b", 0, 0, 0.5], ["Sb", "8d", 0.2234, 0.25, 0.125]], "relaxed_in": "r²SCAN+rVV10", "starting_structure": "a calculated one from the Materials Project"}, "values": {"host_band_gap_eV": 0.57, "stable_charges": [0, -1], "further_charges_may_be_stable": true, "transition_levels": [{"charges": "0/-1", "above_valence_band_eV": 0.46, "below_conduction_band_eV": 0.12}], "formation_energy_with_fermi_level_at_valence_band_top_eV": {"0": 2.54, "-1": 3.0, "-2": 3.68, "-3": 4.4}, "formation_energy_with_fermi_level_in_mid_gap_eV": 2.54, "growth_for_these_energies": {"favours_the_defect": "most", "chemical_potentials_from_elements_at_0_K_eV": {"Sb": 0.0}, "in_equilibrium_with": ["elemental Sb"]}, "opposite_growth": {"chemical_potentials_from_elements_at_0_K_eV": {"Sb": -0.17}, "in_equilibrium_with": ["elemental Sn", "elemental Zn"], "adds_to_formation_energy_eV": 0.17}, "unpaired_electrons": {"0": 1, "-1": 0}}, "ground_state": {"method": "r²SCAN+rVV10", "program": "our DFT code", "energy_above_hull_meV_per_atom": 0, "magnetic_order": "none"}, "notes_on_the_results": {"notes": ["Charges from +1 to −3 were calculated, in a supercell of 48 atoms whose images lie 11.8 Å apart. There, at one mean-value k-point, away from Γ, VASP relaxed 18 defect structures with PBEsol, and then, with r²SCAN+rVV10, the best at each charge that the defect held. A relaxation stops, often at its first step in the second functional, once it is predicted to gain under 4 meV more in the first or 8 meV in the second, and that gain is counted. One that runs out of steps may have up to 50 meV left. The size correction (after Kumagai and Oba) uses a static permittivity of 15.2 to 15.4 by axis, from our DFT code's perturbation theory with r²SCAN. That functional gives this crystal a direct gap of only 0.26 eV, so the permittivity is a rough one, from a coarse k-mesh that avoids the points of high symmetry.", "Aligned by the mean electrostatic potential, HSE06's valence-band top lies 0.15 eV below r²SCAN+rVV10's, and its conduction-band bottom 0.19 eV above r²SCAN+rVV10's, whose gap is 0.24 eV with the supercell's settings. Spin–orbit coupling is left out, and may narrow that gap by up to a few tenths of an eV. Unless it is said below, a deep level stays put while those edges move, so its depth changes by that edge's shift.", "At a charge of −1, it has 1 Zn at 2.60 Å, 2 Sb at 2.75 to 3.07 Å and 1 Sn at 2.79 Å, and one Sb atom has moved 1.5 Å away from it. At a charge of 0, with one unpaired electron and 41% of the atoms' spin on one Sb, it has 1 Sn at 2.74 Å, 3 Sb at 2.79 to 3.29 Å and 1 Zn at 2.90 Å, and one Sb atom has moved 1.1 Å away from it. At a charge of +1, it has 3 Sb at 2.75 to 3.25 Å, 1 Sn at 2.77 Å and 1 Zn at 2.86 Å, and one Sb atom has moved 1.0 Å away from it.", "At a charge of −3 it or the atoms near it can rearrange, but the best such structure that was found misses being stable by 0.25 eV where it comes nearest: it has 1 Sn at 2.78 Å, 3 Sb at 2.89 to 3.14 Å and 1 Zn at 2.91 Å, and one Sb atom has moved 1.3 Å away from it.", "The energy at a charge of +1 turns on whether one of its orbitals shifts with a band edge from r²SCAN to HSE06, so neither that nor its levels are settled. Whether a charge more positive than 0 is stable isn't known, since that turns on an energy that this method can't give.", "These numbers aren't settled, and are only for information. With the Fermi level at the valence-band top, the formation energy came out at 2.50 eV at a charge of +1. Counted from the valence-band top, the runs put the level (+1/0) at 0.03 eV.", "At a charge of −2, where it isn't stable, the last carriers may be the band's own, which only so small a cell holds near the defect. The level (0/−1) lies inside r²SCAN's own conduction band, and would leave the gap if it moved with that edge to HSE06's. Each charge's spin was chosen in PBEsol, at a k-point that splits degenerate levels, so a higher one may be the true one. Only its likeliest places were calculated, so a lower one may have been missed. Only the nearest neighbours are listed, so longer bonds may be left out.", "The remaining notes are on the crystal's structure and ground state.", "In r²SCAN+rVV10, a gap as narrow as this crystal's is often half the real one, or less."]}, "run_times": {"this_property": ["Our DFT code, r²SCAN single point, 2 runs (8 atoms): 7 s (36 k-points) and 10 s (147 k-points) on 4 vCPUs (AMD EPYC).", "Our DFT code, r²SCAN single point with band energies, 5 runs (8 atoms): from 10 s (75 k-points, bands at 4 k-points) to 23 s (5×5×5 k-mesh, bands at 61 k-points) on 4 vCPUs (AMD EPYC), summing to 68 s.", "Our DFT code, HSE06 single point with band energies, 2 runs (8 atoms, 75 k-points, bands at 3 k-points): 73 s to 1.9 min each on 16 vCPUs (AMD EPYC).", "Our DFT code, r²SCAN DFPT permittivity and Born charges with their ground state (8 atoms, 32 k-points): 4.1 min on 4 vCPUs (AMD EPYC).", "Our DFT code, r²SCAN DFPT Γ-point phonons with their ground state (8 atoms, 32 k-points): 21 min on 4 vCPUs (AMD EPYC).", "pydefect, finite-size charge corrections, 20 runs: 2 to 3 s each on 4 vCPUs (Intel Xeon), summing to 41 s.", "Its runs, timed or not, include those on the perfect crystal, and any on an element, but not those behind its hull of competing phases."]}}